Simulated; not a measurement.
{"material": "amorphous Mg₂P₂O₇ on Si", "family": "amorphous insulators on silicon, germanium and other cubic channels", "design": {"channel": "Si", "host": "P", "guest": "Mg", "share": 0.5, "nitrogen": 0}, "what": "one periodic stack of amorphous Mg₂P₂O₇ and Si(001), with two interfaces", "formula": "Mg24O100P24Si88", "method": "A stack is periodic, with two abrupt interfaces on Si(001), and has no native oxide, interlayer, hydrogen or fixed charge. The insulator has just enough extra anions to take the electrons of the faces' cut bonds. The insulator was melted and quenched between the faces by the learned potential PET-MAD, with every mass set to 25 u, under restraints that keep the channel whole, its back bonds free of anions, the anions apart and the film unpolarised. Then r²SCAN relaxed it for up to about eight steps at one k-point, with the channel's inner planes held, and lined up the two sides by the potentials at their atoms. The insulator's edges are medians over 6 cells of the glass alone, which PET-MAD quenched and r²SCAN relaxed. They are from PBE0 with 1/ε∞ of exact exchange, in one snapshot of PET-MAD's zero-point and 300 K vibrations. The channel's edges are HSE06's at r²SCAN's lattice, with the valence edge raised as spin–orbit coupling raises r²SCAN's. The code is our DFT code, but for the channel's lattice and spin–orbit shift and the glass's ε∞, which are VASP's.", "check_against_measurements": {"summary": "This method failed its check, against internal photoemission from one group on 12 channels and photoemission from seven groups on silicon. Between channels, a change in the insulator's conduction edge over the channel's valence edge was 0.68 eV off (root mean square), where 0.5 was allowed and predicting no change gives 0.70. A change of insulator was 0.69 eV off for electrons, against 0.64, and 0.87 for holes, against 0.92. Without silica, both were about twice as far off as predicting no change. Against internal photoemission, the conduction edges of insulators other than silica lay 0.5 eV too low on silicon, on average, and 0.5 eV too high on germanium. Barriers for holes were 0.7 eV too high on average, and Al₂O₃'s and HfO₂'s on silicon 0.9 to 2.3 eV too high. Nine of the alloy channels weren't compared, SiGe among them. The channel's gap, which the barrier for electrons subtracts, is unchecked, as are the density, the permittivity and the bonds.", "properties": {}}, "caveats": ["The potential feels no long-range field, and it sets where the ions near the interface end up, and so the interface's dipole. Melting eight pairs again in r²SCAN moved their mean barriers by up to 0.7 eV, and the standard errors leave that out.", "A stack has a gap if r²SCAN gives it over 0.3 eV at its one k-point. The others are averaged in, and the mean is unsound if they are the majority.", "By our own rule, a cell is partly crystallised if its cations' strongest Bragg peak is over half a perfect crystal's. Glassy ones have 0.15 to 0.4 of it, and some lie between.", "The hybrid's gaps of these glasses can miss those of real films by about 2 eV either way. Silica's is 9.9 eV against a measured 8.9 (Afanas'ev and Stesmans, 2000)."], "against_photoemission": "This very pair wasn't compared. In the check's MgO on Si, the insulator's conduction edge over the channel's valence edge is 0.80 eV below one group's measured value, and the barrier for holes is 0.31 eV above what follows from that group's gap of the insulator. This design may miss by another amount.", "this_stack": {"electron_barrier_ev": null, "hole_barrier_ev": null, "r2scan_gap_at_one_k_point_ev": 0.268}, "mean_of_all_stacks": {"electron_barrier_ev": null, "hole_barrier_ev": null, "percent_with_a_gap": 30.0}, "partly_crystallised": false, "strongest_bragg_peak_of_the_cations": 0.183, "mean_atom_of_the_channel_faces": {"bonds_to_insulator_anions": 2.0, "bonds_to_insulator_cations": 0.062, "bonds_along_the_face": 0.0, "share_with_under_four_bonds": 0.0}, "largest_force_left_ev_angstrom": 0.029, "quench_ps": 14.4, "structure_from_learned_potential": {"lattice_angstrom": [[10.88, 0.0, 0.0], [0.0, 10.88, 0.0], [0.0, 0.0, 33.942]], "sites_fractional": [["Si", 0.0201, 0.0239, 0.3991], ["Si", 0.2294, 0.2272, 0.4048], ["Si", 0.9867, 0.4827, 0.4007], ["Si", 0.2775, 0.7666, 0.4061], ["Si", 0.4854, 0.9801, 0.408], ["Si", 0.7794, 0.2736, 0.3963], ["Si", 0.5208, 0.5228, 0.4057], ["Si", 0.7361, 0.7253, 0.3949], ["Si", 0.1303, 0.3723, 0.3618], ["Si", 0.376, 0.1206, 0.3643], ["Si", 0.1301, 0.8708, 0.3638], ["Si", 0.379, 0.627, 0.3631], ["Si", 0.6214, 0.3772, 0.3624], ["Si", 0.8794, 0.1259, 0.358], ["Si", 0.6217, 0.8773, 0.362], ["Si", 0.8793, 0.6179, 0.3575], ["Si", 0.0046, 0.2539, 0.3197], ["Si", 0.2511, 0.9992, 0.3221], ["Si", 0.0026, 0.7526, 0.3213], ["Si", 0.2535, 0.5005, 0.3225], ["Si", 0.497, 0.2484, 0.3228], ["Si", 0.7491, 0.9984, 0.3211], ["Si", 0.5007, 0.7504, 0.321], ["Si", 0.7466, 0.497, 0.3198], ["Si", 0.125, 0.125, 0.2805], ["Si", 0.375, 0.375, 0.2805], ["Si", 0.125, 0.625, 0.2805], ["Si", 0.375, 0.875, 0.2805], ["Si", 0.625, 0.125, 0.2805], ["Si", 0.875, 0.375, 0.2805], ["Si", 0.625, 0.625, 0.2805], ["Si", 0.875, 0.875, 0.2805], ["Si", 0.0, 0.0, 0.2404], ["Si", 0.25, 0.25, 0.2404], ["Si", 0.0, 0.5, 0.2404], ["Si", 0.25, 0.75, 0.2404], ["Si", 0.5, 0.0, 0.2404], ["Si", 0.75, 0.25, 0.2404], ["Si", 0.5, 0.5, 0.2404], ["Si", 0.75, 0.75, 0.2404], ["Si", 0.125, 0.375, 0.2003], ["Si", 0.375, 0.125, 0.2003], ["Si", 0.125, 0.875, 0.2003], ["Si", 0.375, 0.625, 0.2003], ["Si", 0.625, 0.375, 0.2003], ["Si", 0.875, 0.125, 0.2003], ["Si", 0.625, 0.875, 0.2003], ["Si", 0.875, 0.625, 0.2003], ["Si", 0.0, 0.25, 0.1603], ["Si", 0.25, 0.0, 0.1603], ["Si", 0.0, 0.75, 0.1603], ["Si", 0.25, 0.5, 0.1603], ["Si", 0.5, 0.25, 0.1603], ["Si", 0.75, 0.0, 0.1603], ["Si", 0.5, 0.75, 0.1603], ["Si", 0.75, 0.5, 0.1603], ["Si", 0.125, 0.125, 0.1202], ["Si", 0.375, 0.375, 0.1202], ["Si", 0.125, 0.625, 0.1202], ["Si", 0.375, 0.875, 0.1202], ["Si", 0.625, 0.125, 0.1202], ["Si", 0.875, 0.375, 0.1202], ["Si", 0.625, 0.625, 0.1202], ["Si", 0.875, 0.875, 0.1202], ["Si", 0.9934, 0.0043, 0.079], ["Si", 0.2501, 0.2509, 0.0803], ["Si", 0.9967, 0.4981, 0.0787], ["Si", 0.2507, 0.7535, 0.0802], ["Si", 0.5001, 0.9967, 0.0812], ["Si", 0.7515, 0.2548, 0.0782], ["Si", 0.497, 0.5026, 0.0797], ["Si", 0.7564, 0.748, 0.0799], ["Si", 0.1244, 0.3722, 0.0392], ["Si", 0.3738, 0.1199, 0.0421], ["Si", 0.1207, 0.8759, 0.0413], ["Si", 0.3793, 0.635, 0.039], ["Si", 0.6227, 0.3824, 0.0389], ["Si", 0.8795, 0.136, 0.0355], ["Si", 0.6327, 0.8783, 0.0423], ["Si", 0.8715, 0.6208, 0.0367], ["Si", 0.0333, 0.232, 0.9924], ["Si", 0.2303, 0.0151, 0.0022], ["Si", 0.0254, 0.7269, 0.0009], ["Si", 0.2307, 0.5239, 0.0039], ["Si", 0.5132, 0.2302, 0.004], ["Si", 0.7224, 0.0302, 0.0019], ["Si", 0.531, 0.742, 0.0004], ["Si", 0.7231, 0.5206, 0.9944], ["O", 0.7442, 0.2202, 0.4399], ["O", 0.6172, 0.1312, 0.9891], ["O", 0.5201, 0.8088, 0.7662], ["Mg", 0.2018, 0.494, 0.6452], ["P", 0.7007, 0.281, 0.4799], ["O", 0.8454, 0.8826, 0.7526], ["O", 0.7591, 0.1987, 0.5112], ["O", 0.3004, 0.4547, 0.8412], ["O", 0.5627, 0.2529, 0.4818], ["O", 0.0987, 0.0538, 0.706], ["Mg", 0.0988, 0.674, 0.8002], ["O", 0.6298, 0.5381, 0.7612], ["P", 0.0639, 0.6525, 0.708], ["O", 0.1312, 0.4848, 0.5943], ["P", 0.4269, 0.1792, 0.5678], ["O", 0.2884, 0.4612, 0.9644], ["Mg", 0.829, 0.3266, 0.9207], ["O", 0.2381, 0.0017, 0.8513], ["O", 0.2867, 0.9345, 0.9657], ["O", 0.6239, 0.6338, 0.9849], ["O", 0.8618, 0.0096, 0.8139], ["O", 0.9381, 0.9764, 0.438], ["O", 0.3486, 0.7992, 0.9089], ["O", 0.9251, 0.4996, 0.5626], ["O", 0.0346, 0.6111, 0.7509], ["P", 0.0058, 0.1546, 0.7106], ["O", 0.4222, 0.2623, 0.6084], ["O", 0.9715, 0.7368, 0.69], ["P", 0.3055, 0.7335, 0.6807], ["O", 0.8809, 0.3773, 0.4058], ["O", 0.0171, 0.5668, 0.8374], ["O", 0.0941, 0.7979, 0.8948], ["O", 0.8154, 0.4463, 0.7352], ["O", 0.997, 0.7907, 0.478], ["O", 0.3174, 0.1928, 0.8255], ["P", 0.9398, 0.4493, 0.8358], ["O", 0.1084, 0.6019, 0.5308], ["Mg", 0.7261, 0.3998, 0.7885], ["O", 0.7618, 0.2451, 0.8195], ["O", 0.4714, 0.6116, 0.8444], ["O", 0.765, 0.8316, 0.6433], ["O", 0.3887, 0.9971, 0.7561], ["O", 0.9711, 0.3685, 0.7994], ["O", 0.8024, 0.9102, 0.4918], ["O", 0.1916, 0.7235, 0.7127], ["O", 0.9633, 0.9846, 0.6212], ["P", 0.1948, 0.1179, 0.8285], ["O", 0.4417, 0.0111, 0.9168], ["Mg", 0.2427, 0.8271, 0.8649], ["O", 0.2682, 0.6619, 0.6449], ["O", 0.1353, 0.1204, 0.9861], ["O", 0.8023, 0.8138, 0.5593], ["P", 0.6819, 0.942, 0.6519], ["Mg", 0.0974, 0.2887, 0.8994], ["O", 0.2689, 0.2934, 0.9155], ["Mg", 0.105, 0.6468, 0.4764], ["O", 0.4508, 0.3256, 0.7427], ["O", 0.3103, 0.8741, 0.673], ["O", 0.6135, 0.0152, 0.7785], ["P", 0.361, 0.3679, 0.9379], ["Mg", 0.3856, 0.3458, 0.7986], ["O", 0.9198, 0.1555, 0.6707], ["Mg", 0.6417, 0.568, 0.4752], ["O", 0.7223, 0.6358, 0.7002], ["Mg", 0.7347, 0.2269, 0.5677], ["Mg", 0.9055, 0.8189, 0.6054], ["O", 0.9334, 0.9502, 0.9115], ["O", 0.8151, 0.7831, 0.4321], ["O", 0.4157, 0.683, 0.7012], ["P", 0.5564, 0.3052, 0.7153], ["O", 0.5617, 0.3521, 0.8233], ["Mg", 0.5468, 0.4726, 0.871], ["P", 0.9725, 0.8085, 0.9142], ["O", 0.3792, 0.8751, 0.4128], ["O", 0.7112, 0.9488, 0.8905], ["O", 0.0807, 0.5286, 0.6875], ["O", 0.639, 0.6253, 0.4165], ["O", 0.0263, 0.5389, 0.4408], ["Mg", 0.8588, 0.6824, 0.8441], ["O", 0.5649, 0.1602, 0.5601], ["P", 0.7022, 0.5209, 0.7227], ["Mg", 0.997, 0.4283, 0.7384], ["O", 0.3032, 0.3552, 0.663], ["O", 0.9803, 0.7916, 0.9601], ["O", 0.4894, 0.486, 0.4508], ["P", 0.65, 0.2604, 0.8467], ["P", 0.8648, 0.8781, 0.7971], ["O", 0.6853, 0.7081, 0.5053], ["O", 0.1198, 0.1244, 0.415], ["Mg", 0.7396, 0.0624, 0.7415], ["O", 0.9095, 0.1374, 0.7436], ["O", 0.0002, 0.2875, 0.95], ["P", 0.8897, 0.0976, 0.6291], ["O", 0.6131, 0.9169, 0.53], ["Mg", 0.4038, 0.3307, 0.481], ["O", 0.8071, 0.5038, 0.8303], ["Mg", 0.4834, 0.6482, 0.7522], ["P", 0.7185, 0.8297, 0.5247], ["P", 0.4928, 0.9376, 0.7798], ["O", 0.678, 0.3378, 0.8836], ["O", 0.471, 0.9347, 0.8254], ["O", 0.6613, 0.2318, 0.7312], ["O", 0.4918, 0.8353, 0.9642], ["O", 0.3314, 0.1203, 0.6618], ["P", 0.3938, 0.8968, 0.936], ["O", 0.7304, 0.416, 0.4821], ["O", 0.4543, 0.4405, 0.9162], ["Mg", 0.3836, 0.9724, 0.6288], ["O", 0.7577, 0.8103, 0.8183], ["Mg", 0.5882, 0.0702, 0.5016], ["O", 0.0183, 0.6884, 0.5946], ["O", 0.289, 0.2852, 0.4425], ["O", 0.3693, 0.2545, 0.5354], ["O", 0.4305, 0.2793, 0.9669], ["Mg", 0.9585, 0.165, 0.8034], ["O", 0.9794, 0.8032, 0.8096], ["O", 0.6138, 0.4314, 0.6975], ["O", 0.586, 0.1398, 0.8548], ["O", 0.8844, 0.1964, 0.5985], ["O", 0.3668, 0.5471, 0.7807], ["O", 0.2562, 0.6873, 0.8276], ["O", 0.9504, 0.3797, 0.8751], ["O", 0.059, 0.282, 0.714], ["Mg", 0.6638, 0.9705, 0.8356], ["O", 0.745, 0.0622, 0.6325], ["O", 0.2383, 0.7059, 0.4457], ["O", 0.1317, 0.097, 0.7894], ["O", 0.6925, 0.9581, 0.6964], ["O", 0.3642, 0.0601, 0.5789], ["O", 0.0946, 0.1844, 0.8533], ["Mg", 0.8057, 0.7959, 0.7028], ["O", 0.5549, 0.9388, 0.6357], ["O", 0.511, 0.2494, 0.6746], ["Mg", 0.2716, 0.0141, 0.7132], ["P", 0.7989, 0.0083, 0.9179], ["O", 0.7683, 0.9626, 0.9613], ["P", 0.7991, 0.518, 0.5839], ["O", 0.5432, 0.0202, 0.4481], ["O", 0.7218, 0.4065, 0.5764], ["P", 0.8946, 0.8606, 0.4609], ["P", 0.3806, 0.2479, 0.6525], ["O", 0.7732, 0.4496, 0.9577], ["O", 0.8143, 0.1443, 0.9173], ["P", 0.3493, 0.5765, 0.8252], ["Mg", 0.4167, 0.0674, 0.8609], ["O", 0.1291, 0.6244, 0.9889], ["P", 0.0588, 0.5777, 0.5712], ["O", 0.8732, 0.7265, 0.8988]]}, "structure_after_r2scan": {"lattice_angstrom": [[10.88, 0.0, 0.0], [0.0, 10.88, 0.0], [0.0, 0.0, 33.942]], "sites_fractional": [["Si", 0.0208, 0.0258, 0.3994], ["Si", 0.2306, 0.2282, 0.4054], ["Si", 0.9849, 0.4853, 0.4008], ["Si", 0.2748, 0.7672, 0.4062], ["Si", 0.4846, 0.9785, 0.4078], ["Si", 0.7808, 0.2735, 0.3967], ["Si", 0.5236, 0.524, 0.4065], ["Si", 0.738, 0.7255, 0.3954], ["Si", 0.1308, 0.3736, 0.3616], ["Si", 0.3763, 0.1216, 0.3635], ["Si", 0.1284, 0.8716, 0.364], ["Si", 0.3791, 0.6262, 0.3641], ["Si", 0.6212, 0.3767, 0.3634], ["Si", 0.8792, 0.1256, 0.3583], ["Si", 0.6228, 0.8766, 0.3617], ["Si", 0.8783, 0.6192, 0.3564], ["Si", 0.0046, 0.2536, 0.3203], ["Si", 0.2504, 0.9991, 0.3225], ["Si", 0.0031, 0.7534, 0.3212], ["Si", 0.2544, 0.5013, 0.3226], ["Si", 0.4979, 0.2492, 0.3228], ["Si", 0.7495, 0.9987, 0.3211], ["Si", 0.4997, 0.7495, 0.3217], ["Si", 0.7457, 0.4959, 0.3203], ["Si", 0.125, 0.125, 0.2805], ["Si", 0.375, 0.375, 0.2805], ["Si", 0.125, 0.625, 0.2805], ["Si", 0.375, 0.875, 0.2805], ["Si", 0.625, 0.125, 0.2805], ["Si", 0.875, 0.375, 0.2805], ["Si", 0.625, 0.625, 0.2805], ["Si", 0.875, 0.875, 0.2805], ["Si", 0.0, 0.0, 0.2404], ["Si", 0.25, 0.25, 0.2404], ["Si", 0.0, 0.5, 0.2404], ["Si", 0.25, 0.75, 0.2404], ["Si", 0.5, 0.0, 0.2404], ["Si", 0.75, 0.25, 0.2404], ["Si", 0.5, 0.5, 0.2404], ["Si", 0.75, 0.75, 0.2404], ["Si", 0.125, 0.375, 0.2003], ["Si", 0.375, 0.125, 0.2003], ["Si", 0.125, 0.875, 0.2003], ["Si", 0.375, 0.625, 0.2003], ["Si", 0.625, 0.375, 0.2003], ["Si", 0.875, 0.125, 0.2003], ["Si", 0.625, 0.875, 0.2003], ["Si", 0.875, 0.625, 0.2003], ["Si", 0.0, 0.25, 0.1603], ["Si", 0.25, 0.0, 0.1603], ["Si", 0.0, 0.75, 0.1603], ["Si", 0.25, 0.5, 0.1603], ["Si", 0.5, 0.25, 0.1603], ["Si", 0.75, 0.0, 0.1603], ["Si", 0.5, 0.75, 0.1603], ["Si", 0.75, 0.5, 0.1603], ["Si", 0.125, 0.125, 0.1202], ["Si", 0.375, 0.375, 0.1202], ["Si", 0.125, 0.625, 0.1202], ["Si", 0.375, 0.875, 0.1202], ["Si", 0.625, 0.125, 0.1202], ["Si", 0.875, 0.375, 0.1202], ["Si", 0.625, 0.625, 0.1202], ["Si", 0.875, 0.875, 0.1202], ["Si", 0.9929, 0.0039, 0.0789], ["Si", 0.249, 0.2519, 0.0801], ["Si", 0.9977, 0.4969, 0.0789], ["Si", 0.2486, 0.755, 0.0804], ["Si", 0.4984, 0.9986, 0.0811], ["Si", 0.7496, 0.2551, 0.0784], ["Si", 0.4955, 0.5035, 0.0801], ["Si", 0.7559, 0.7483, 0.0803], ["Si", 0.1246, 0.3726, 0.038], ["Si", 0.3711, 0.1213, 0.0413], ["Si", 0.1179, 0.8744, 0.0404], ["Si", 0.3771, 0.6366, 0.0398], ["Si", 0.6193, 0.3822, 0.0393], ["Si", 0.8766, 0.1349, 0.0356], ["Si", 0.6318, 0.8789, 0.0429], ["Si", 0.8693, 0.6175, 0.0378], ["Si", 0.0287, 0.2308, 0.9931], ["Si", 0.2269, 0.0157, 0.0023], ["Si", 0.0203, 0.7217, 0.0018], ["Si", 0.2318, 0.5266, 0.0036], ["Si", 0.5097, 0.2337, 0.0033], ["Si", 0.7177, 0.0314, 0.0019], ["Si", 0.5303, 0.7416, 0.002], ["Si", 0.7201, 0.5195, 0.9954], ["O", 0.7501, 0.2171, 0.4401], ["O", 0.6144, 0.1344, 0.9894], ["O", 0.5358, 0.835, 0.7565], ["Mg", 0.2083, 0.4999, 0.6443], ["P", 0.7036, 0.2753, 0.4803], ["O", 0.8539, 0.8914, 0.7514], ["O", 0.7605, 0.1921, 0.5114], ["O", 0.3075, 0.4538, 0.8241], ["O", 0.5656, 0.2482, 0.4806], ["O", 0.1069, 0.0659, 0.7054], ["Mg", 0.1079, 0.6738, 0.7997], ["O", 0.6264, 0.5487, 0.7616], ["P", 0.0699, 0.6594, 0.7064], ["O", 0.1312, 0.4822, 0.5944], ["P", 0.4333, 0.1864, 0.5677], ["O", 0.3054, 0.4751, 0.965], ["Mg", 0.8231, 0.3257, 0.9208], ["O", 0.238, 0.9899, 0.8528], ["O", 0.2851, 0.9384, 0.9653], ["O", 0.6216, 0.6336, 0.9856], ["O", 0.8668, 0.0108, 0.8138], ["O", 0.9404, 0.9794, 0.4385], ["O", 0.3503, 0.796, 0.9111], ["O", 0.9226, 0.487, 0.5644], ["O", 0.0434, 0.6175, 0.7494], ["P", 0.0111, 0.1638, 0.7094], ["O", 0.4423, 0.2656, 0.6088], ["O", 0.9752, 0.7431, 0.6891], ["P", 0.3095, 0.741, 0.6773], ["O", 0.8811, 0.3789, 0.4055], ["O", 0.0128, 0.5661, 0.835], ["O", 0.0885, 0.7897, 0.9023], ["O", 0.8166, 0.4617, 0.7354], ["O", 0.9941, 0.7952, 0.4802], ["O", 0.3185, 0.1823, 0.8294], ["P", 0.9377, 0.4472, 0.8344], ["O", 0.0994, 0.5936, 0.5304], ["Mg", 0.7223, 0.3922, 0.7858], ["O", 0.7657, 0.2419, 0.8201], ["O", 0.4729, 0.6085, 0.8382], ["O", 0.768, 0.8406, 0.6425], ["O", 0.3973, 0.0205, 0.7536], ["O", 0.9728, 0.3661, 0.7984], ["O", 0.7948, 0.9121, 0.4895], ["O", 0.1968, 0.7322, 0.7093], ["O", 0.9724, 0.986, 0.6199], ["P", 0.1948, 0.1082, 0.8313], ["O", 0.4447, 0.0077, 0.9171], ["Mg", 0.23, 0.8187, 0.8709], ["O", 0.271, 0.6697, 0.6414], ["O", 0.1302, 0.119, 0.9859], ["O", 0.8054, 0.8239, 0.558], ["P", 0.6893, 0.9548, 0.6499], ["Mg", 0.0882, 0.2841, 0.9009], ["O", 0.254, 0.2992, 0.9205], ["Mg", 0.1006, 0.6508, 0.4774], ["O", 0.4486, 0.3434, 0.7421], ["O", 0.3138, 0.8821, 0.6699], ["O", 0.6207, 0.0362, 0.7774], ["P", 0.358, 0.3725, 0.9371], ["Mg", 0.392, 0.3182, 0.7986], ["O", 0.9242, 0.1561, 0.6694], ["Mg", 0.6478, 0.5637, 0.4764], ["O", 0.7212, 0.6514, 0.7014], ["Mg", 0.7409, 0.217, 0.5686], ["Mg", 0.9081, 0.8208, 0.6047], ["O", 0.9267, 0.9438, 0.9138], ["O", 0.8236, 0.7836, 0.4305], ["O", 0.4219, 0.6915, 0.6967], ["P", 0.5584, 0.3231, 0.7164], ["O", 0.5644, 0.345, 0.8214], ["Mg", 0.5469, 0.474, 0.8669], ["P", 0.9605, 0.8008, 0.9166], ["O", 0.3763, 0.8766, 0.4117], ["O", 0.7094, 0.9455, 0.8889], ["O", 0.0858, 0.5366, 0.6853], ["O", 0.6424, 0.6254, 0.4169], ["O", 0.0236, 0.5448, 0.4404], ["Mg", 0.8577, 0.6805, 0.8414], ["O", 0.5683, 0.1562, 0.5584], ["P", 0.7026, 0.536, 0.7237], ["Mg", 0.998, 0.4362, 0.7383], ["O", 0.3155, 0.3637, 0.6611], ["O", 0.9537, 0.7766, 0.9623], ["O", 0.4929, 0.4868, 0.4517], ["P", 0.6524, 0.2575, 0.8466], ["P", 0.8717, 0.8808, 0.7958], ["O", 0.6932, 0.7048, 0.5055], ["O", 0.1218, 0.1258, 0.4148], ["Mg", 0.747, 0.0774, 0.7405], ["O", 0.9161, 0.1467, 0.7426], ["O", 0.9906, 0.2852, 0.9509], ["P", 0.9018, 0.1014, 0.627], ["O", 0.6078, 0.91, 0.5287], ["Mg", 0.4092, 0.3336, 0.4813], ["O", 0.804, 0.4989, 0.8282], ["Mg", 0.4875, 0.672, 0.7493], ["P", 0.7186, 0.8295, 0.5241], ["P", 0.5023, 0.9554, 0.7756], ["O", 0.6762, 0.3389, 0.8829], ["O", 0.4787, 0.9373, 0.8206], ["O", 0.6637, 0.2565, 0.7358], ["O", 0.4903, 0.8378, 0.9667], ["O", 0.3419, 0.1285, 0.6611], ["P", 0.3944, 0.8963, 0.9373], ["O", 0.7337, 0.4104, 0.4827], ["O", 0.4406, 0.4348, 0.9087], ["Mg", 0.3893, 0.9805, 0.6271], ["O", 0.7617, 0.812, 0.8153], ["Mg", 0.5873, 0.0668, 0.5019], ["O", 0.0106, 0.6817, 0.5939], ["O", 0.2928, 0.2865, 0.4424], ["O", 0.379, 0.2692, 0.5366], ["O", 0.4376, 0.2867, 0.9644], ["Mg", 0.9627, 0.1663, 0.8044], ["O", 0.9847, 0.8044, 0.8087], ["O", 0.6152, 0.4463, 0.6974], ["O", 0.5881, 0.1376, 0.8553], ["O", 0.9013, 0.2003, 0.5964], ["O", 0.3414, 0.6211, 0.7756], ["O", 0.2466, 0.677, 0.8372], ["O", 0.9486, 0.3784, 0.874], ["O", 0.0597, 0.2933, 0.7112], ["Mg", 0.6714, 0.974, 0.8334], ["O", 0.7547, 0.0691, 0.6273], ["O", 0.2342, 0.7094, 0.4461], ["O", 0.1341, 0.0925, 0.7915], ["O", 0.7054, 0.9796, 0.6938], ["O", 0.3623, 0.0719, 0.5782], ["O", 0.0951, 0.1752, 0.856], ["Mg", 0.8115, 0.8072, 0.7022], ["O", 0.5615, 0.953, 0.6345], ["O", 0.5202, 0.2575, 0.6765], ["Mg", 0.2794, 0.022, 0.7104], ["P", 0.7928, 0.0058, 0.9175], ["O", 0.7559, 0.9636, 0.9606], ["P", 0.7973, 0.5067, 0.5861], ["O", 0.543, 0.0187, 0.4478], ["O", 0.7193, 0.3958, 0.5787], ["P", 0.8946, 0.8637, 0.461], ["P", 0.3931, 0.2554, 0.6523], ["O", 0.7675, 0.4491, 0.958], ["O", 0.8113, 0.1415, 0.9159], ["P", 0.3466, 0.5886, 0.8195], ["Mg", 0.4216, 0.0551, 0.8608], ["O", 0.1268, 0.6237, 0.988], ["P", 0.0538, 0.5705, 0.5712], ["O", 0.8659, 0.7229, 0.8966]]}, "definitions": "The barrier for holes is the channel's valence edge less the insulator's, and that for electrons is the insulator's conduction edge less the channel's. By our own rule, the glass's valence edge passes over one filled level for every 20 anions, which in oxides usually puts it 0.2 to 0.7 eV under the highest, and with nitrogen can put it further. Its conduction edge passes over up to as many empty levels that are spread over fewer than ten atoms.", "notes_on_the_results": {"why_null": "Most of this design's stacks have no gap, so charge can cross their interfaces and pin the line-up. The mean barriers are left null, as are those of each stack with no gap."}, "run_times": ["r²SCAN and HSE06 on the channel's crystal in our DFT code (8 atoms): 26 s on 16 vCPUs (Intel Xeon).", "melt, quench and vibrations of the glass with PET-MAD, 6 runs (121 atoms): 3,923 to 8,839 s each on 4 vCPUs (AMD EPYC).", "r²SCAN relaxation of the glass in our DFT code, 6 runs (121 atoms): 111 to 966 s each on 16 vCPUs (AMD EPYC, Intel Xeon).", "levels of the glass in our DFT code, once with HSE06 and twice with dielectric-dependent PBE0, 6 runs (121 atoms): 343 to 695 s each on 16 vCPUs (AMD EPYC, Intel Xeon).", "melt and quench of the insulator on the channel with PET-MAD, 10 runs (236 atoms): 563 to 3,127 s each on 16 vCPUs (AMD EPYC, Intel Xeon).", "r²SCAN relaxation of the stack in our DFT code, 10 runs (236 atoms): 130 to 416 s each on 16 vCPUs (AMD EPYC, Intel Xeon)."]}